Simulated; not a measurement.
{"formula": "Sc3Mg2Ir", "space_group": "Cmmm", "property": "Bader charges", "method": {"name": "r²SCAN, with Bader's analysis of an all-electron density by linearised augmented plane waves (LAPW), on the structure that was relaxed by PAW", "program": "The DFT code, after a first analysis in the DFT code", "known_error": "LAPW is used since a first analysis by PAW showed a very flat density between the atoms. There a small change of the density can create, remove or multiply the electrons outside the atoms, and the DFT code warns that even a small error or strain can change an atom's charge by over 1 e. We give no figure for LAPW's own error, and these values are for one functional, one volume and one k-mesh, and for its default basis. A larger basis can still change or remove a faint maximum."}, "notes": ["Sites are numbered by element in the order of the structure's list, and are given only where an element's atoms differ by 0.05 e or more.", "A Bader charge is not an oxidation state: in a salt it's usually smaller, and in an alloy it also counts how the atoms share the space.", "Our own script averages the atoms' charges, and gives any maximum of the density on a bond between two like atoms of a non-metal or metalloid to those atoms.", "Electrons between the atoms, as in an electride, count as an atom's unless the density has a maximum there.", "The values leave out spin–orbit coupling."], "values": {"mean_charges_e": {"Sc": 1.29, "Mg": -0.13, "Ir": -3.59}, "charges_of_unlike_sites_e": {"Sc1": 1.23, "Sc2": 1.32, "Mg1": 0.46, "Mg2": -0.18, "Mg3": -0.41}, "mean_basin_volumes_Å3": {"Sc": 13.9, "Mg": 21.2, "Ir": 39.4}}, "structure": {"cell": {"a": 4.731, "b": 14.149, "c": 7.384}, "sites": [["Sc", "4k", 0, 0, 0.2767], ["Sc", "8n", 0, 0.3244, 0.2875], ["Mg", "2b", 0.5, 0, 0], ["Mg", "2c", 0.5, 0, 0.5], ["Mg", "4i", 0, 0.1656, 0], ["Ir", "4j", 0, 0.1585, 0.5]], "relaxed_in": "r²SCAN", "starting_structure": "a calculated one from the Alexandria database"}, "ground_state": {"method": "r²SCAN", "program": "dft", "energy_above_hull_meV_per_atom": 29, "magnetic_order": "none"}, "notes_on_the_results": {"notes": ["LAPW finds no maxima of the density that belong to no atom, but a small change of the density could create some.", "A run by PAW on the same build, with a cutoff of 700 eV, has no electrons outside the atoms, and the same charges within 0.02 e."]}, "run_times": {"this_property": ["r²SCAN single point with Bader charges (12 atoms, 384 k-points): 19 s on 16 vCPUs (Intel Xeon).", "r²SCAN all-electron LAPW single point with Bader charges (12 atoms, 384 k-points): 9.7 min on 4 vCPUs (Intel Xeon).", "r²SCAN single point with Bader charges (12 atoms, 384 k-points, 700 eV cutoff): 43 s on 4 vCPUs (Intel Xeon).", "Together these used 47 vCPU-minutes."]}}